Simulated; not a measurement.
{"material": "amorphous Er₀.₆Al₀.₄O₁.₅ on 4H-SiC", "family": "amorphous insulators on GaN and silicon carbide", "design": {"channel": "4H-SiC", "host": "Er", "guest": "Al", "share": 0.4, "nitrogen": 0}, "what": "one cell of amorphous Er₀.₆Al₀.₄O₁.₅", "formula": "Al17Er25O63", "method": "Quenched from the melt with the learned potential PET-MAD, which also gave the vibrations, and relaxed with its cell in r²SCAN (our DFT code). The gap with vibrations is from one snapshot, so its difference from the gap at rest is noisy. A gap is at Γ. It passes over one filled level for every 20 anions, and up to as many empty ones that are spread over fewer than ten atoms. The optical permittivity is from r²SCAN in VASP.", "check_against_measurements": {"summary": "Barriers for holes were compared with 18 photoemission values from three groups, mostly of simple oxides on GaN. A change of insulator within one group's values was 0.63 eV off, against 1.03 eV for predicting no change, but among the metal oxides alone it was hardly better than predicting no change. Barriers for electrons failed the same check (1.6 eV off, no better than no change), and oxynitrides, the interface's own dipole and the other properties are unchecked.", "properties": {"barrier for holes": {"bar": "missed, with an error in a change of 0.63 eV, where 0.5 was allowed and predicting no change gives 1.03", "least_change_taken_as_resolved": "0.65 eV"}}, "failed": {"barrier for electrons": "an error in a change of 1.63 eV, against a bar of 0.50 and 1.60 for predicting no change"}}, "known_limit": "Against 12 measured cases on GaN and SiC, ten of this method's conduction edges were within about 0.8 eV, as often high as low. MgO's was about 3 eV too low, and that of an oxide of Al and Ti 1.5 eV too high. So a change in the barrier for electrons between insulators was no better than predicting none. Where our DFT code holds a lanthanide's 4f shell in the core, it uses pslibrary's PAW files with an added f projector. That projector was set by agreement with VASP, so a repeat in VASP isn't wholly independent.", "caveats": ["The learned potential treated Er as Y. DFT has Er with its 4f shell in the core, so the edges leave out any 4f levels.", "By our own rule, a cell is partly crystallised if its cations' strongest Bragg peak is over half a perfect crystal's. Glassy ones have 0.15 to 0.4 of it, and some lie between.", "The hybrid's gaps of these glasses can miss those of real films by about 2 eV either way. Silica's is 9.9 eV against a measured 8.9 (Afanas'ev and Stesmans, 2000), and MgO's barriers on GaN are 2.3 eV for holes and 0.1 for electrons, against a measured 1.2 and 2.8 (Supardan and colleagues, 2019)."], "quench_ps": 14.1, "partly_crystallised": false, "density_g_cm3": 6.677, "optical_permittivity_zz": 3.309, "gap_ev": {"r2scan": 4.23, "hse06": 5.238, "dielectric_dependent_pbe0": 6.459, "dielectric_dependent_pbe0_with_vibrations": 6.225}, "cations": {"Al": {"anions_around": 4.118, "median_bond_angstrom": 1.764}, "Er": {"anions_around": 6.52, "median_bond_angstrom": 2.281}}, "largest_force_left_ev_angstrom": 0.068, "structure_from_learned_potential": {"lattice_angstrom": [[11.351, 0.0, 0.0], [0.0, 11.351, 0.0], [0.0, 0.0, 11.351]], "sites_fractional": [["Er", 0.3649, 0.5034, 0.8216], ["O", 0.0191, 0.2836, 0.4774], ["Er", 0.4285, 0.8304, 0.0351], ["Er", 0.4328, 0.6479, 0.2689], ["Al", 0.5651, 0.5627, 0.5557], ["Er", 0.831, 0.2396, 0.5482], ["O", 0.1151, 0.8227, 0.2749], ["Er", 0.9509, 0.1826, 0.9907], ["Er", 0.0705, 0.4488, 0.7474], ["O", 0.7963, 0.6815, 0.2408], ["Er", 0.2873, 0.2209, 0.7187], ["O", 0.7639, 0.2913, 0.3639], ["O", 0.5354, 0.2768, 0.0436], ["O", 0.9059, 0.4183, 0.624], ["O", 0.6559, 0.1068, 0.8504], ["O", 0.0053, 0.0004, 0.1215], ["O", 0.828, 0.6709, 0.6432], ["Al", 0.2936, 0.763, 0.7676], ["O", 0.9952, 0.6059, 0.8253], ["O", 0.1462, 0.8016, 0.8003], ["Er", 0.6229, 0.1049, 0.0522], ["Er", 0.4906, 0.01, 0.7742], ["O", 0.3425, 0.0806, 0.8679], ["Al", 0.2488, 0.8311, 0.3449], ["Al", 0.9305, 0.895, 0.4707], ["O", 0.0236, 0.3447, 0.8994], ["Er", 0.6765, 0.7336, 0.8042], ["O", 0.308, 0.6453, 0.6689], ["O", 0.9856, 0.0145, 0.8682], ["O", 0.6761, 0.3119, 0.6435], ["O", 0.6419, 0.9521, 0.6585], ["O", 0.2818, 0.2388, 0.5016], ["Er", 0.6487, 0.322, 0.8389], ["O", 0.5136, 0.2695, 0.4284], ["Al", 0.2758, 0.4621, 0.1883], ["O", 0.5566, 0.6785, 0.6586], ["Er", 0.1772, 0.9953, 0.8917], ["Er", 0.2767, 0.5166, 0.5269], ["Al", 0.7901, 0.5181, 0.6543], ["O", 0.221, 0.3458, 0.1101], ["O", 0.5302, 0.4675, 0.9086], ["O", 0.9521, 0.5158, 0.1147], ["Al", 0.1718, 0.3435, 0.9629], ["Al", 0.3611, 0.2828, 0.3762], ["O", 0.7067, 0.5177, 0.524], ["Al", 0.6994, 0.6549, 0.1217], ["O", 0.1918, 0.4972, 0.9101], ["O", 0.7894, 0.0224, 0.0703], ["Al", 0.9931, 0.4366, 0.4886], ["O", 0.0126, 0.7647, 0.0748], ["O", 0.2449, 0.4062, 0.6857], ["O", 0.3114, 0.4313, 0.3434], ["O", 0.3147, 0.3152, 0.8905], ["Er", 0.8766, 0.8768, 0.9882], ["Er", 0.0099, 0.6488, 0.2463], ["O", 0.7662, 0.6954, 0.9847], ["O", 0.2044, 0.5991, 0.1769], ["O", 0.9282, 0.5049, 0.3676], ["Er", 0.8382, 0.4011, 0.2217], ["Er", 0.4367, 0.0113, 0.2913], ["Er", 0.1392, 0.1145, 0.4741], ["O", 0.9867, 0.9077, 0.616], ["O", 0.8555, 0.1029, 0.6879], ["O", 0.2662, 0.9704, 0.41], ["Er", 0.7793, 0.6786, 0.4316], ["Al", 0.9894, 0.0288, 0.7122], ["O", 0.4682, 0.4469, 0.592], ["O", 0.2207, 0.8777, 0.038], ["O", 0.5375, 0.6463, 0.4273], ["O", 0.6298, 0.105, 0.2509], ["O", 0.9652, 0.7452, 0.445], ["Er", 0.8646, 0.0746, 0.2461], ["O", 0.3634, 0.8819, 0.6996], ["Al", 0.5423, 0.4345, 0.06], ["Al", 0.6412, 0.2016, 0.3683], ["O", 0.7757, 0.8785, 0.4525], ["Al", 0.6603, 0.9655, 0.5058], ["O", 0.3683, 0.8315, 0.2394], ["Al", 0.0999, 0.8828, 0.1364], ["O", 0.1254, 0.1011, 0.6779], ["O", 0.4547, 0.0201, 0.091], ["O", 0.6807, 0.4943, 0.1159], ["Er", 0.1464, 0.6698, 0.9691], ["O", 0.5489, 0.8622, 0.89], ["O", 0.2978, 0.706, 0.4264], ["Er", 0.3441, 0.1932, 0.0513], ["O", 0.0876, 0.5412, 0.5589], ["O", 0.1514, 0.1723, 0.9795], ["O", 0.5565, 0.7158, 0.1354], ["O", 0.7936, 0.3127, 0.9587], ["Er", 0.8646, 0.5034, 0.9475], ["O", 0.4709, 0.1994, 0.6825], ["O", 0.6968, 0.1113, 0.4814], ["Al", 0.5329, 0.3008, 0.5843], ["O", 0.526, 0.9254, 0.4442], ["O", 0.3552, 0.1849, 0.258], ["Al", 0.7454, 0.0158, 0.7583], ["O", 0.9709, 0.0289, 0.4048], ["O", 0.7366, 0.507, 0.7962], ["O", 0.4261, 0.4899, 0.1466], ["Er", 0.4354, 0.7894, 0.5465], ["O", 0.9169, 0.2343, 0.1722], ["O", 0.3386, 0.6977, 0.9034], ["Er", 0.0122, 0.7188, 0.6556], ["O", 0.7997, 0.8827, 0.8148]]}, "structure_after_r2scan": {"lattice_angstrom": [[11.488, 0.041, 0.174], [0.041, 10.95, -0.049], [0.174, -0.049, 11.17]], "sites_fractional": [["Er", 0.3666, 0.5007, 0.8199], ["O", 0.0339, 0.285, 0.4727], ["Er", 0.4242, 0.8241, 0.035], ["Er", 0.4118, 0.6425, 0.2706], ["Al", 0.5568, 0.5596, 0.5628], ["Er", 0.8452, 0.229, 0.5375], ["O", 0.1094, 0.8405, 0.2759], ["Er", 0.9505, 0.1829, 0.9868], ["Er", 0.0727, 0.4461, 0.745], ["O", 0.7804, 0.659, 0.2484], ["Er", 0.301, 0.2182, 0.7156], ["O", 0.7765, 0.2798, 0.3574], ["O", 0.5334, 0.2722, 0.0337], ["O", 0.9092, 0.4112, 0.6197], ["O", 0.6564, 0.1029, 0.853], ["O", 0.0044, 0.0213, 0.1271], ["O", 0.8315, 0.6572, 0.6369], ["Al", 0.2944, 0.7639, 0.7682], ["O", 0.9935, 0.6084, 0.8261], ["O", 0.1458, 0.7978, 0.7949], ["Er", 0.6246, 0.1011, 0.0535], ["Er", 0.4976, 0.0025, 0.7793], ["O", 0.3492, 0.0779, 0.872], ["Al", 0.2405, 0.8395, 0.3448], ["Al", 0.9322, 0.9044, 0.4657], ["O", 0.0219, 0.3475, 0.8999], ["Er", 0.681, 0.7252, 0.7994], ["O", 0.3245, 0.6448, 0.6695], ["O", 0.9887, 0.0071, 0.8706], ["O", 0.6937, 0.3209, 0.6429], ["O", 0.6472, 0.9465, 0.6603], ["O", 0.293, 0.2278, 0.5087], ["Er", 0.6482, 0.323, 0.8405], ["O", 0.5194, 0.2835, 0.4312], ["Al", 0.2685, 0.4529, 0.1944], ["O", 0.5658, 0.6954, 0.645], ["Er", 0.1818, 0.9972, 0.8804], ["Er", 0.2833, 0.5221, 0.5275], ["Al", 0.7791, 0.4967, 0.6469], ["O", 0.2163, 0.3381, 0.1098], ["O", 0.5277, 0.475, 0.9087], ["O", 0.9512, 0.5247, 0.1109], ["Al", 0.1705, 0.3409, 0.9605], ["Al", 0.3681, 0.2804, 0.3809], ["O", 0.6969, 0.5191, 0.5142], ["Al", 0.689, 0.6511, 0.1246], ["O", 0.1886, 0.4978, 0.9051], ["O", 0.7933, 0.0268, 0.0708], ["Al", 0.0021, 0.4406, 0.4883], ["O", 0.0114, 0.7734, 0.0777], ["O", 0.2447, 0.404, 0.683], ["O", 0.303, 0.4259, 0.3493], ["O", 0.3192, 0.3156, 0.8889], ["Er", 0.8734, 0.8737, 0.987], ["Er", 0.019, 0.6533, 0.2459], ["O", 0.7638, 0.6964, 0.9895], ["O", 0.2025, 0.5984, 0.1932], ["O", 0.9331, 0.5117, 0.3711], ["Er", 0.8324, 0.4237, 0.2274], ["Er", 0.4409, 0.0083, 0.2895], ["Er", 0.1431, 0.1174, 0.481], ["O", 0.9972, 0.9111, 0.6081], ["O", 0.8607, 0.103, 0.6887], ["O", 0.2704, 0.9796, 0.4111], ["Er", 0.7919, 0.6778, 0.4381], ["Al", 0.9938, 0.0294, 0.7145], ["O", 0.4782, 0.439, 0.6303], ["O", 0.2177, 0.887, 0.0338], ["O", 0.4747, 0.6076, 0.4439], ["O", 0.628, 0.1045, 0.2523], ["O", 0.9682, 0.7485, 0.4384], ["Er", 0.8649, 0.0965, 0.244], ["O", 0.3606, 0.8893, 0.7012], ["Al", 0.5365, 0.4341, 0.0594], ["Al", 0.6435, 0.2052, 0.3697], ["O", 0.7801, 0.8819, 0.4496], ["Al", 0.6581, 0.9634, 0.5053], ["O", 0.3602, 0.8316, 0.2369], ["Al", 0.0967, 0.8985, 0.1341], ["O", 0.1308, 0.1036, 0.6833], ["O", 0.4603, 0.0144, 0.09], ["O", 0.6746, 0.4854, 0.1147], ["Er", 0.1364, 0.6745, 0.9583], ["O", 0.5499, 0.8494, 0.8906], ["O", 0.2787, 0.7147, 0.4322], ["Er", 0.3472, 0.19, 0.0461], ["O", 0.093, 0.5476, 0.5621], ["O", 0.1506, 0.1713, 0.968], ["O", 0.5458, 0.7101, 0.1418], ["O", 0.7954, 0.309, 0.9428], ["Er", 0.8649, 0.4998, 0.944], ["O", 0.4843, 0.1894, 0.6852], ["O", 0.686, 0.1184, 0.4919], ["Al", 0.5494, 0.2963, 0.591], ["O", 0.5297, 0.9169, 0.4398], ["O", 0.3652, 0.1855, 0.2561], ["Al", 0.7488, 0.013, 0.7568], ["O", 0.9583, 0.0534, 0.4137], ["O", 0.7337, 0.512, 0.7973], ["O", 0.4169, 0.4825, 0.1488], ["Er", 0.4257, 0.7891, 0.5432], ["O", 0.9093, 0.2561, 0.16], ["O", 0.3312, 0.698, 0.9062], ["Er", 0.0064, 0.7175, 0.6525], ["O", 0.8055, 0.8753, 0.8109]]}, "run_times": ["r²SCAN and HSE06 on the channel's crystal in our DFT code (8 atoms): 8 s on 16 vCPUs (Intel Xeon).", "melt, quench and vibrations of the glass with PET-MAD, 6 runs (105 atoms): 2,084 to 3,190 s each on 4 vCPUs (AMD EPYC).", "r²SCAN relaxation of the glass in our DFT code, 6 runs (105 atoms): 154 to 418 s each on 16 vCPUs (Intel Xeon).", "levels of the glass in our DFT code, once with HSE06 and twice with dielectric-dependent PBE0, 6 runs (105 atoms): 184 to 761 s each on 16 vCPUs (AMD EPYC, Intel Xeon).", "melt and quench of the insulator on the channel with PET-MAD, 10 runs (280 atoms): 566 to 3,637 s each on 16 vCPUs (AMD EPYC, Intel Xeon).", "r²SCAN relaxation of the stack in our DFT code, 10 runs (376 atoms): 188 to 374 s each on 16 vCPUs (AMD EPYC, Intel Xeon)."]}